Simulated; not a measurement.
{"property": "how strain changes a point defect's energies", "host": "C54 TiSi2", "formula": "TiSi2", "defect": "Cr on a site of Ti", "symbol": "Cr_Ti", "method": "Plane-wave PAW DFT, in a supercell of 96 sites with 4×4×4 k-points, Methfessel–Paxton smearing of 0.2 eV and the defect's own symmetry, at 0 K and without vibrations, dispersion or spin–orbit coupling. It started on that site and was rattled and relaxed, and no other site was searched. PBEsol relaxed the atoms to 0.005 eV/Å without strain, and to 0.01 at each strain of the series. r²SCAN and RPBE each moved the atoms again, without strain. Each method has its own lattice and elastic constants, and its cutoff's middle is 390 eV in PBEsol, 570 eV in r²SCAN and 390 eV in RPBE. Each relaxed cell was searched for lower electronic states of that symmetry. A strained one starts from the unstrained structure and magnetic order, so another form may come lower under strain. Dipoles come from the stress less the perfect supercell's, averaged over the defect's own symmetry.", "known_error": "On about 4×4×4 k-points the main method (PBEsol, or RPBE in Fe, Co and Ni) missed 63 measured volumes of solutes and vacancies in elemental metals by just over 25% of their mean size on average, with every clear sign right, which narrowly fails a mark that was set beforehand. It was worst in iron and for both vacancies that were checked, whose contractions came out about twice the measured ones. No compound was checked. The series' departures from straight lines depend on the k-mesh, and are unsure.", "definitions": "Strain and stress are positive in tension. The conventional cell's a lies along x and its b in the plane of x and y, and tensors are listed as xx, yy, zz, yz, xz and xy. The elastic dipole is minus the formation energy's slope in the strain, with the atoms' chemical potentials fixed. The relaxation volume is that energy's slope in the pressure, where 1 Å³ is 6.24 meV/GPa. It's the crystal's change of volume at a fixed number of sites. An atom's listed neighbours are only its nearest, and may leave out bonds that are over about a tenth longer. Under biaxial strain the crystal is a film on the named plane with a free face, and under uniaxial stress a bar along the named direction with free sides, both by linear elasticity.", "notes": ["In this host the slopes under biaxial strain or uniaxial stress may depend on the k-mesh. In three of eight repeats on a finer k-mesh in non-cubic metals, a single defect's slope under biaxial strain or uniaxial stress moved by 12 to 17%, while its volume held."], "host_crystal": {"space_group": "Fddd", "a_b_c_Å": {"PBEsol": [4.761, 8.179, 8.499], "r²SCAN": [4.779, 8.228, 8.52], "RPBE": [4.836, 8.321, 8.611]}, "volume_per_atom_Å3": {"PBEsol": 13.79, "r²SCAN": 13.96, "RPBE": 14.44}, "bulk_modulus_GPa": {"PBEsol": 151, "r²SCAN": 147, "RPBE": 133}, "elastic_constants_in_PBEsol_GPa": {"C11": 336, "C12": 31, "C13": 87, "C22": 338, "C23": 27, "C33": 428, "C44": 76, "C55": 111, "C66": 124}}, "structure_in_PBEsol": {"point_group_within_0.04_Å": "222", "in_words": "One Cr has 4 Si at 2.48 Å and 6 Si at 2.70 to 2.72 Å, and lies on a site of Ti, which in the perfect crystal has 10 neighbours at a mean 2.66 Å.", "nearest_atoms_Å": ["Cr 0.00 0.00 0.00", "Si -1.17 0.70 -2.07", "Si 1.17 0.70 2.07", "Si -1.17 -0.70 2.07", "Si 1.17 -0.70 -2.07", "Si 0.00 -2.70 0.00", "Si 0.00 2.70 0.00", "Si -2.37 -1.33 -0.01", "Si -2.37 1.33 0.01", "Si 2.37 -1.33 0.01", "Si 2.37 1.33 -0.01"]}, "change_in_the_cell's_moment_μB": {"PBEsol": 0.0, "r²SCAN": 0.3, "RPBE": 0.0}, "guest's_moment_μB": {"PBEsol": 0.0, "r²SCAN": 0.7, "RPBE": 0.0}, "Bader_charges_and_volumes_in_PBEsol": "Cr +0.37 e and 11.6 Å³; the perfect host's Si -0.54 e and 15.6 Å³; the perfect host's Ti +1.08 e and 10.2 Å³", "elastic_dipole_eV": {"PBEsol": [-6.9, -6.2, -7.5, 0.0, 0.0, 0.0], "r²SCAN": [-7.1, -6.0, -7.7, 0.0, 0.0, 0.0], "RPBE": [-6.5, -5.5, -7.1, 0.0, 0.0, 0.0]}, "relaxation_volume_Å3": {"PBEsol": -7.2, "r²SCAN": -7.5, "RPBE": -7.5}, "slopes_of_the_formation_energy": {"meV_per_%_of_biaxial_strain": {"(0 0 1)": {"PBEsol": 111, "r²SCAN": 112, "RPBE": 100}}, "meV_per_%_of_strain_under_uniaxial_stress": {"[1 0 0]": {"PBEsol": 50, "r²SCAN": 53, "RPBE": 47}}}, "agreement_of_the_methods": "Each of the defect's volumes and slopes has 3 methods. Of the 3 that aren't close to zero, they agree on every sign, and their range is a median 11% of the largest size.", "series_in_PBEsol": {"hydrostatic_pressure": {"volume_change_%": [-1.5, 0.0, 1.5], "pressure_GPa": [2.35, 0.0, -2.19], "defect": {"change_in_formation_energy_meV": [-103, 0, 100], "mean_distance_from_Cr_to_its_10_nearest_Si_Å": [2.606, 2.618, 2.631]}}, "biaxial_strain_on_(0 0 1)": {"strain_%": [-2.0, -1.0, 0.0, 1.0, 2.0], "stress_GPa": [-7.89, -3.73, 0.0, 3.33, 6.28], "volume_change_per_unit_strain": 1.73, "defect": {"change_in_formation_energy_meV": [-250, -118, 0, 104, 197], "mean_distance_from_Cr_to_its_10_nearest_Si_Å": [2.583, 2.6, 2.618, 2.636, 2.654]}}, "uniaxial_stress_along_[1 0 0]": {"strain_%": [-1.0, 0.0, 1.0], "stress_GPa": [-3.27, 0.0, 3.06], "volume_change_per_unit_strain": 0.73, "defect": {"change_in_formation_energy_meV": [-52, 0, 47], "mean_distance_from_Cr_to_its_10_nearest_Si_Å": [2.61, 2.618, 2.627]}}}, "run_times": ["PBEsol relaxation, in the DFT code (96 atoms): 34 s on 32 vCPUs (Intel Xeon).", "PBEsol relaxation and search for lower states of the perfect supercell, in the DFT code (96 atoms): 91 s on 32 vCPUs (AMD EPYC).", "PBEsol relaxation and search for lower states, in the DFT code (96 atoms): 314 s on 32 vCPUs (Intel Xeon).", "PBEsol relaxations and searches for lower states under strain of the perfect supercell, in the DFT code, 3 runs (96 atoms): 197 to 378 s each on 32 vCPUs (AMD EPYC).", "PBEsol relaxations and searches for lower states under strain, in the DFT code, 3 runs (96 atoms): 443 to 774 s each on 32 vCPUs (AMD EPYC, Intel Xeon).", "r²SCAN relaxation and search for lower states of the perfect supercell, in the DFT code (96 atoms): 141 s on 32 vCPUs (AMD EPYC).", "r²SCAN relaxation and search for lower states, in the DFT code (96 atoms): 779 s on 32 vCPUs (Intel Xeon).", "RPBE relaxation and search for lower states of the perfect supercell, in the DFT code (96 atoms): 89 s on 32 vCPUs (AMD EPYC).", "RPBE relaxation and search for lower states, in the DFT code (96 atoms): 145 s on 32 vCPUs (AMD EPYC)."]}